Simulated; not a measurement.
{"series": "The ions of Mo(PhEt)(CO)ₙ, in the gas", "what_changes": "the number of CO ligands, n", "about": "These values are gathered from the members' own records, and the series may have further members that aren't given here. A pair of members is compared in the methods that have both. The methods disagree on it if two put it in opposite orders, each by more than any stated margin, and it's otherwise too close to tell if one is within that margin. Signs are counted likewise. A percentage is null where the mean size is within the margin. Agreement between methods doesn't show that they're right.", "quantities": [{"quantity": "the vertical ionisation energy, in eV", "methods_and_checks": ["Single points in PySCF, in a triple-zeta basis with diffuse functions (quadruple zeta for CCSD(T)), on ωB97X-D3(BJ) structures, with a shared spin–orbit shift and, unless the value is vertical, zero-point energy. A member may never have been made. The check that follows covers only the members that are marked as within it. On 24 measured vertical ionisation energies of transition metals' compounds (d⁰ and d¹⁰ halides and oxides, metallocenes and two carbonyls), ωB97M-V is off by a mean of 0.22 eV (2.3%), which passes the limit of 5% that was set beforehand, as do its trends."], "members": [{"member": "Mo(PhEt)", "ωB97M-V": 5.75, "PBE0-D3(BJ)": 5.66, "r²SCAN-D4": 5.65, "B2GP-PLYP-D3(BJ)": 5.81, "CCSD(T)": 5.8}, {"member": "Mo(PhEt)(CO)", "ωB97M-V": 6.34, "PBE0-D3(BJ)": 6.37, "r²SCAN-D4": 6.42, "B2GP-PLYP-D3(BJ)": 6.58}, {"member": "Mo(PhEt)(CO)2", "ωB97M-V": 6.78, "PBE0-D3(BJ)": 6.91, "r²SCAN-D4": 6.98, "B2GP-PLYP-D3(BJ)": 7.12}, {"member": "Mo(PhEt)(CO)3", "ωB97M-V": 7.2, "PBE0-D3(BJ)": 7.41, "r²SCAN-D4": 7.49, "B2GP-PLYP-D3(BJ)": 7.59}], "agreement": {"margin": 0.05, "all methods": {"on_each_member's_sign": {"agree": 4, "disagree": 0}, "on_each_pair's_order": {"agree": 6, "disagree": 0}}, "PBE0-D3(BJ) against ωB97M-V": {"on_each_member's_sign": {"agree": 4, "disagree": 0}, "on_each_pair's_order": {"agree": 6, "disagree": 0}, "mean_difference": 0.07, "mean_absolute_difference_as_percent_of_the_mean_size": 1.8, "mean_absolute_difference_in_changes_between_members_as_percent_of_their_mean_size": 20.9}, "r²SCAN-D4 against ωB97M-V": {"on_each_member's_sign": {"agree": 4, "disagree": 0}, "on_each_pair's_order": {"agree": 6, "disagree": 0}, "mean_difference": 0.118, "mean_absolute_difference_as_percent_of_the_mean_size": 2.6, "mean_absolute_difference_in_changes_between_members_as_percent_of_their_mean_size": 26.9}, "B2GP-PLYP-D3(BJ) against ωB97M-V": {"on_each_member's_sign": {"agree": 4, "disagree": 0}, "on_each_pair's_order": {"agree": 6, "disagree": 0}, "mean_difference": 0.257, "mean_absolute_difference_as_percent_of_the_mean_size": 4.0, "mean_absolute_difference_in_changes_between_members_as_percent_of_their_mean_size": 22.8}}}, {"quantity": "the adiabatic ionisation energy, in eV", "methods_and_checks": ["Single points in PySCF, in a triple-zeta basis with diffuse functions (quadruple zeta for CCSD(T)), on ωB97X-D3(BJ) structures, with a shared spin–orbit shift and, unless the value is vertical, zero-point energy. A member may never have been made. Each ion has the lowest form that any start reached. Other isomers weren't searched for, and may lie lower. The check that follows covers only the members that are marked as within it. On 23 measured adiabatic ionisation energies of transition metals' compounds (small oxides, carbonyls, Cp compounds and three monofluorides), ωB97M-V is off by a mean of 0.22 eV (2.9%), which passes the limit of 5% that was set beforehand, as do its trends."], "members": [{"member": "Mo(PhEt)", "ωB97M-V": 5.76, "PBE0-D3(BJ)": 5.67, "r²SCAN-D4": 5.64, "B2GP-PLYP-D3(BJ)": 5.79, "CCSD(T)": 5.77}, {"member": "Mo(PhEt)(CO)", "ωB97M-V": 6.13, "PBE0-D3(BJ)": 6.21, "r²SCAN-D4": 6.26, "B2GP-PLYP-D3(BJ)": 6.42}, {"member": "Mo(PhEt)(CO)2", "ωB97M-V": 6.48, "PBE0-D3(BJ)": 6.7, "r²SCAN-D4": 6.78, "B2GP-PLYP-D3(BJ)": 6.93}, {"member": "Mo(PhEt)(CO)3", "ωB97M-V": 6.83, "PBE0-D3(BJ)": 7.09, "r²SCAN-D4": 7.2, "B2GP-PLYP-D3(BJ)": 7.29}], "agreement": {"margin": 0.05, "all methods": {"on_each_member's_sign": {"agree": 4, "disagree": 0}, "on_each_pair's_order": {"agree": 6, "disagree": 0}}, "PBE0-D3(BJ) against ωB97M-V": {"on_each_member's_sign": {"agree": 4, "disagree": 0}, "on_each_pair's_order": {"agree": 6, "disagree": 0}, "mean_difference": 0.117, "mean_absolute_difference_as_percent_of_the_mean_size": 2.6, "mean_absolute_difference_in_changes_between_members_as_percent_of_their_mean_size": 33.4}, "r²SCAN-D4 against ωB97M-V": {"on_each_member's_sign": {"agree": 4, "disagree": 0}, "on_each_pair's_order": {"agree": 6, "disagree": 0}, "mean_difference": 0.17, "mean_absolute_difference_as_percent_of_the_mean_size": 3.7, "mean_absolute_difference_in_changes_between_members_as_percent_of_their_mean_size": 46.1}, "B2GP-PLYP-D3(BJ) against ωB97M-V": {"on_each_member's_sign": {"agree": 4, "disagree": 0}, "on_each_pair's_order": {"agree": 6, "disagree": 0}, "mean_difference": 0.307, "mean_absolute_difference_as_percent_of_the_mean_size": 4.9, "mean_absolute_difference_in_changes_between_members_as_percent_of_their_mean_size": 40.7}}}, {"quantity": "the adiabatic electron affinity, in eV", "methods_and_checks": ["Single points in PySCF, in a triple-zeta basis with diffuse functions (quadruple zeta for CCSD(T)), on ωB97X-D3(BJ) structures, with a shared spin–orbit shift and, unless the value is vertical, zero-point energy. A member may never have been made. Each ion has the lowest form that any start reached. Other isomers weren't searched for, and may lie lower. The check that follows covers only the members that are marked as within it. On 36 measured adiabatic electron affinities of transition metals' compounds (mostly oxides and carbonyls, with only two halides), ωB97M-V is off by a mean of 0.20 eV (9.8%), which passes the limit of 12% that was set beforehand, as do its trends."], "members": [{"member": "Mo(PhEt)", "ωB97M-V": 0.38, "PBE0-D3(BJ)": 0.54, "r²SCAN-D4": 0.63, "B2GP-PLYP-D3(BJ)": 0.6, "CCSD(T)": 0.69}, {"member": "Mo(PhEt)(CO)", "ωB97M-V": 0.61, "PBE0-D3(BJ)": 0.77, "r²SCAN-D4": 0.87, "B2GP-PLYP-D3(BJ)": 0.84}, {"member": "Mo(PhEt)(CO)2", "ωB97M-V": 1.02, "PBE0-D3(BJ)": 1.21, "r²SCAN-D4": 1.35, "B2GP-PLYP-D3(BJ)": 1.31}, {"member": "Mo(PhEt)(CO)3", "ωB97M-V": 0.2, "PBE0-D3(BJ)": 0.39, "r²SCAN-D4": 0.56, "B2GP-PLYP-D3(BJ)": 0.31}], "agreement": {"margin": 0.05, "all methods": {"on_each_member's_sign": {"agree": 4, "disagree": 0}, "on_each_pair's_order": {"agree": 6, "disagree": 0}}, "PBE0-D3(BJ) against ωB97M-V": {"on_each_member's_sign": {"agree": 4, "disagree": 0}, "on_each_pair's_order": {"agree": 6, "disagree": 0}, "mean_difference": 0.175, "mean_absolute_difference_as_percent_of_the_mean_size": 31.7, "mean_absolute_difference_in_changes_between_members_as_percent_of_their_mean_size": 4.5}, "r²SCAN-D4 against ωB97M-V": {"on_each_member's_sign": {"agree": 4, "disagree": 0}, "on_each_pair's_order": {"agree": 6, "disagree": 0}, "mean_difference": 0.3, "mean_absolute_difference_as_percent_of_the_mean_size": 54.3, "mean_absolute_difference_in_changes_between_members_as_percent_of_their_mean_size": 14.9}, "B2GP-PLYP-D3(BJ) against ωB97M-V": {"on_each_member's_sign": {"agree": 4, "disagree": 0}, "on_each_pair's_order": {"agree": 6, "disagree": 0}, "mean_difference": 0.212, "mean_absolute_difference_as_percent_of_the_mean_size": 38.5, "mean_absolute_difference_in_changes_between_members_as_percent_of_their_mean_size": 20.4}}}, {"quantity": "the peak of the total cross section for ionisation by electrons, in Å²", "methods_and_checks": ["The binary-encounter-Bethe (BEB) model, on PySCF's Hartree–Fock orbitals with its threshold moved to DFT's ionisation energy, or on G₀W₀'s levels from ωB97X-D3(BJ). Both have core potentials beyond Ne. On 1 measured peak cross section of a transition metal's compound, BEB on Hartree–Fock's levels is off by 0.30 Å² (2.0%), but that is too few to judge."], "members": [{"member": "Mo(PhEt)", "BEB on Hartree–Fock's levels": 27.6, "BEB on G₀W₀'s levels": 30.9}, {"member": "Mo(PhEt)(CO)", "BEB on Hartree–Fock's levels": 28.1, "BEB on G₀W₀'s levels": 31.9}, {"member": "Mo(PhEt)(CO)2", "BEB on Hartree–Fock's levels": 29.1, "BEB on G₀W₀'s levels": 33.5}, {"member": "Mo(PhEt)(CO)3", "BEB on Hartree–Fock's levels": 30.4, "BEB on G₀W₀'s levels": 35.4}], "agreement": {"BEB on G₀W₀'s levels against BEB on Hartree–Fock's levels": {"on_each_member's_sign": {"agree": 4, "disagree": 0}, "on_each_pair's_order": {"agree": 6, "disagree": 0}, "mean_difference": 4.12, "mean_absolute_difference_as_percent_of_the_mean_size": 14.3, "mean_absolute_difference_in_changes_between_members_as_percent_of_their_mean_size": 60.6}}}, {"quantity": "the mean static electronic polarisability, in Å³", "methods_and_checks": ["ωB97M-V without its VV10 term, in PySCF, with all electrons in x2c-TZVPPall and diffuse functions. The polarisability is the electronic part alone, from the dipole in small static fields. The check that follows covers only the members that are marked as within it. On 16 measured polarisabilities (of hydrides, halides, three metallocenes and OsO4), ωB97M-V is off by a mean of 0.31 Å³ (3.6%), which passes the limit of 6% that was set beforehand, as do its trends."], "members": [{"member": "Mo(PhEt)", "ωB97M-V": 19.6}, {"member": "Mo(PhEt)(CO)", "ωB97M-V": 21.6}, {"member": "Mo(PhEt)(CO)2", "ωB97M-V": 24.3}, {"member": "Mo(PhEt)(CO)3", "ωB97M-V": 26.3}]}]}